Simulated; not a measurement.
{"formula": "Sr2Mg12Sn7", "space_group": "P-6", "property": "electric field gradients and quadrupole couplings", "method": {"name": "r²SCAN", "program": "dft", "known_error": "In our tests on 74 crystals, 83 quadrupole couplings of various elements lay typically 10% from the measured ones, and within 25% four times in five, though small ones can be far off."}, "notes": ["The gradients are for atoms at rest. Vzz is the tensor's principal value of largest size. A coupling is the size of eQVzz/h, for the isotope's tabulated quadrupole moment Q (Stone, IAEA, INDC(NDS)-0833, 2021). A site's number counts its element's sites in the structure's order.", "Spin–orbit coupling is left out, which can move the gradients at and beside Sn. In our tests it moved some heavy elements' by next to nothing, and Bi's in Bi₂Se₃ by over half."], "caution": "Some of these results are doubtful; see the notes after them.", "values": {"sites": {"Sr1": {"Vzz_1e21_V_per_m2": -2.3, "asymmetry": 0.0, "isotope": "87Sr", "quadrupole_coupling_size_MHz": 16.9, "highest_NQR_line_MHz": 2.82}, "Sr2": {"Vzz_1e21_V_per_m2": -2.38, "asymmetry": 0.0, "isotope": "87Sr", "quadrupole_coupling_size_MHz": 17.5, "highest_NQR_line_MHz": 2.92}, "Mg1": {"Vzz_1e21_V_per_m2": 0.39, "asymmetry": 0.94, "Vzz_axis": "along c", "isotope": "25Mg", "quadrupole_coupling_size_MHz": 1.89, "highest_NQR_line_MHz": 0.505}, "Mg2": {"Vzz_1e21_V_per_m2": 0.47, "asymmetry": 0.63, "Vzz_axis": "along c", "isotope": "25Mg", "quadrupole_coupling_size_MHz": 2.28, "highest_NQR_line_MHz": 0.641}, "Mg3": {"Vzz_1e21_V_per_m2": 0.31, "asymmetry": 0.12, "Vzz_axis": "at right angles to c", "isotope": "25Mg", "quadrupole_coupling_size_MHz": 1.51, "highest_NQR_line_MHz": 0.452}, "Mg4": {"Vzz_1e21_V_per_m2": 0.22, "asymmetry": 0.76, "Vzz_axis": "at right angles to c", "isotope": "25Mg", "quadrupole_coupling_size_MHz": 1.07, "highest_NQR_line_MHz": 0.294}, "Sn1": {"Vzz_1e21_V_per_m2": 5.9, "asymmetry": 0.0}, "Sn2": {"Vzz_1e21_V_per_m2": null}, "Sn3": {"Vzz_1e21_V_per_m2": 3.06, "asymmetry": 0.73}}}, "structure": {"cell": {"a": 11.646, "c": 4.554}, "sites": [["Sr", "1a", 0, 0, 0], ["Sr", "1d", "1/3", "2/3", 0.5], ["Mg", "3j", 0.0967, 0.3847, 0], ["Mg", "3j", 0.3878, 0.2139, 0], ["Mg", "3k", 0.0494, 0.7594, 0.5], ["Mg", "3k", 0.5386, 0.1155, 0.5], ["Sn", "1e", "2/3", "1/3", 0], ["Sn", "3j", 0.0811, 0.6241, 0], ["Sn", "3k", 0.2503, 0.0398, 0.5]], "relaxed_in": "r²SCAN", "starting_structure": "a guess, made by putting other elements into another crystal's structure, and relaxing or resizing it with learned potentials"}, "ground_state": {"method": "r²SCAN", "program": "dft", "energy_above_hull_meV_per_atom": 4, "magnetic_order": "none"}, "notes_on_the_results": {"notes": ["In 10²¹ V/m², Vzz comes out as −1.21 (asymmetry 0.55) at Sn2. That isn't given as a value, since it changes much with the k-points.", "At Sr1, Sr2, Sn1 and Sn3, a coarser mesh of k-points may change the gradient by up to a quarter, or by 0.04 × 10²¹ V/m² where it is small.", "Where the asymmetry is near 1, Vzz's sign and axis say little.", "The remaining notes are on the crystal's structure and ground state.", "Learned potentials relaxed some other structures of this formula and put them higher, and DFT didn't calculate them, so one may still be lower."]}, "run_times": {"this_property": ["r²SCAN single point with electric field gradients, 2 runs (21 atoms): 24 s (504 k-points) and 40 s (275 k-points) on 16 vCPUs."]}}